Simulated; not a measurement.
{"formula": "Fr2TlTaO4", "space_group": "Imm2", "property": "spin–orbit splittings at the band edges", "method": {"name": "r²SCAN with spin–orbit coupling", "program": "dft", "known_error": "In our tests on 11 semiconductors with no atom heavier than tellurium, r²SCAN's split-off energies were typically 5% under the measured ones (in Carrier and Wei, arXiv:cond-mat/0403409), while its gaps are usually too narrow, and its spin splittings have had only one test against measurement (Sakano et al., arXiv:1205.3005)."}, "notes": ["The bands, and so the gap, were made self-consistent with spin–orbit coupling, with no atom moved.", "Coordinates of k are in the reciprocal axes of the conventional cell.", "The remaining notes are on the crystal's structure and ground state.", "Nearly all the compounds of Fr from which the hull is built are copies of like elements' compounds, so a missing competing phase is likelier than usual.", "In a wide-gap oxide of Ti, V, Nb, Ta, Mo or W, the gap in r²SCAN+rVV10 is typically 0 to 15% below the measured edge of absorption, by our tests.", "With spin–orbit coupling a gap in r²SCAN+rVV10 is usually too narrow, so it needn't be nearer the real one than the gap without."], "values": {"r²SCAN_gap_without_the_coupling_eV": 4.02, "r²SCAN_gap_with_the_coupling_eV": 3.89, "valence_top_at": "zone-boundary point k = (0.5, 0.5, 0.5)", "conduction_bottom_at": "near k = (0.31, 0, 0.18)", "valence_spin_splitting_meV": 27, "conduction_spin_splitting_meV": 9}, "structure": {"cell": {"a": 6.377, "b": 8.866, "c": 6.967}, "sites": [["Fr", "4d", 0, 0.2501, 0], ["Tl", "2a", 0, 0, 0.4621], ["Ta", "2b", 0, 0.5, 0.5599], ["O", "4c", 0.2608, 0, 0.2141], ["O", "4d", 0, 0.3269, 0.4134]], "relaxed_in": "r²SCAN+rVV10", "starting_structure": "a guess, made by putting other elements into another crystal's structure, with its cell estimated from like compounds, by learned potentials and a fit to DFT's volumes"}, "ground_state": {"method": "r²SCAN+rVV10", "program": "dft", "energy_above_hull_meV_per_atom": 19, "magnetic_order": "none"}, "notes_on_the_results": {"notes": ["Without the coupling, neither edge is a threefold level that lies clear of the other bands, so no split-off energy is given.", "Spins at the valence edge: the band's two branches lie 27 meV apart, with their spins along [0 0 1]. The edge is a valley away from the k-points at which time reversal makes them meet, so it has no linear coefficient. Of such points the band comes nearest to the edge at the zone-boundary point k = (0.5, 0.5, 0), 181 meV lower, near which its branches part by 2αk, with α of 0.10 eV Å roughly along [3 −2 0] and next to nothing across it.", "Spins at the conduction edge: the band's two branches lie 9.0 meV apart. The edge is a valley away from the k-points at which time reversal makes them meet, so it has no linear coefficient. Of such points the band comes nearest to the edge at the zone-boundary point k = (0.5, 0.5, 0), 250 meV higher, near which its branches part by 2αk, with α of 0.36 eV Å roughly along [1 −1 0], 0.30 along [0 0 1], and next to nothing at right angles to both."]}, "run_times": {"this_property": ["r²SCAN single point, 2 runs (8 atoms): 7 s (48 k-points) and 14 s (192 k-points) on 4 vCPUs (AMD EPYC).", "r²SCAN single point with band energies, 3 runs (8 atoms, 48 k-points): from 13 s (bands at 34 k-points) to 19 s (bands at 72 k-points) on 4 vCPUs (AMD EPYC), summing to 48 s.", "r²SCAN+SOC single point with band energies (8 atoms, 48 k-points, with a search for the band edges over many further k-points): 62 s on 16 vCPUs (AMD EPYC).", "Together these used 21 vCPU-minutes."]}}